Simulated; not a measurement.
{"formula": "YAgInSn", "space_group": "Pmmm", "property": "orbital make-up of the electronic states", "method": {"name": "r²SCAN, with Löwdin's projections of the states", "program": "our DFT code", "known_error": "In our tests on 61 crystals, our DFT code and VASP agreed within 0.05 eV on a centre and 1 point on a share nine times in ten, but another choice of orbitals often changes a share by 10 to 60% of itself, and typically moves a centre by 0.1 eV, or by 0.3 for an early metal's d and 0.7 for a metal's p."}, "notes": ["Our DFT code projects the states on free atoms' orbitals, made orthogonal by Löwdin's method, and our own script averages over energy, so counts and shares are approximate.", "A shell's centre is the mean energy of the middle 80% of its filled states, over all its element's atoms, and its marks are the means around their 10% and 90% points. Its count includes its share of the bonds, so a formally empty shell has one too.", "Energies are from the Fermi level, and states are counted down to −12 eV, or −17 for Y 4d, In 5s, In 5p, Sn 5s and Sn 5p. A shell may have gaps between its marks, so its centre is a mean and needn't be a level. Weight in a distant band can pull a mark far out, and the centre too.", "Densities of states are of both spins, and are converged to about 5%, except beside narrow peaks and in dips. Those at the Fermi level are averaged over about 0.1 eV, so beside a steep edge they take in its tail.", "The rest of the states lies in shells that aren't named, such as most elements' outer s, or in no orbital, as between the atoms. Most metals' empty p shells aren't projected on, so their neighbours' counts and shares take in part of that weight.", "The d shell of Y is wide enough to take in part of the neighbours' states, so its weight in the filled states and at the Fermi level can be too high.", "These states are calculated without spin–orbit coupling, which would split In 5p and Sn 5p.", "The remaining notes are on the crystal's structure and ground state.", "r²SCAN puts grey tin, the reference for Sn, about 0.1 eV per atom too far below white tin, the metal (against the real difference in Mehl et al., arXiv:2010.07168). So a metal's formation energy can be about 0.1 eV too high for each Sn atom, as our fit to measured intermetallics also finds, with a wide scatter. That changes its energy above the hull only where elemental Sn is a competing phase."], "structure": {"cell": {"a": 4.431, "b": 4.445, "c": 4.71}, "sites": [["Y", "1a", 0, 0, 0], ["Ag", "1d", 0.5, 0, 0.5], ["In", "1g", 0, 0.5, 0.5], ["Sn", "1f", 0.5, 0.5, 0]], "relaxed_in": "r²SCAN", "starting_structure": "a calculated one from the Alexandria database"}, "values": {"filled_shells": {"Y 4d": {"electrons_per_atom": 2.4, "centre_eV": -2.31, "lower_mark_eV": -6.5, "upper_mark_eV": -0.5}, "Ag 4d": {"electrons_per_atom": 9.8, "centre_eV": -4.98, "lower_mark_eV": -5.5, "upper_mark_eV": -4.1}, "In 5s": {"electrons_per_atom": 1.2, "centre_eV": -5.62, "lower_mark_eV": -8.6, "upper_mark_eV": -2.0}, "In 5p": {"electrons_per_atom": 2.1, "centre_eV": -3.06, "lower_mark_eV": -7.6, "upper_mark_eV": -0.7}, "Sn 5s": {"electrons_per_atom": 1.4, "centre_eV": -7.5, "lower_mark_eV": -9.2, "upper_mark_eV": -3.2}, "Sn 5p": {"electrons_per_atom": 2.8, "centre_eV": -2.85, "lower_mark_eV": -6.1, "upper_mark_eV": -0.9}}, "states_at_the_fermi_level_per_eV_per_atom": 0.31, "mean_states_per_eV_per_atom_in_ranges_from_the_fermi_level": {"−1.5 to 0 eV": 0.45, "−0.3 to 0 eV": 0.29, "0 to 0.3 eV": 0.37, "0 to 1.5 eV": 0.41}, "shares_at_the_fermi_level_percent": {"Y 4d": 41, "In 5p": 23, "Sn 5p": 16, "In 5s": 5, "Ag 4d": 4, "Sn 5s": 3, "the rest": 9}, "states_at_the_fermi_level_per_eV_per_atom_of_its_element": {"Y 4d": 0.51, "Ag 4d": 0.047, "In 5s": 0.058, "In 5p": 0.28, "Sn 5s": 0.032, "Sn 5p": 0.2}}, "ground_state": {"method": "r²SCAN", "program": "our DFT code", "energy_above_hull_meV_per_atom": 52, "magnetic_order": "none"}, "notes_on_the_results": {"notes": ["Within 1.5 eV of the Fermi level the density of states, per eV and atom and averaged over about 0.1 eV, is highest (0.59) at −1.35 eV. Within 1.5 eV of the Fermi level it is lowest (0.29) at −0.15 eV."]}, "run_times": {"this_property": ["Our DFT code, r²SCAN single point with density of states (4 atoms, 8×8×8 k-mesh, 3,150-point k-mesh for the density of states): 41 s on 4 vCPUs (AMD EPYC)."]}}